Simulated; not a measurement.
{"formula": "TbZrSb", "space_group": "I4/mmm", "property": "orbital make-up of the electronic states", "method": {"name": "r²SCAN+rVV10, with Löwdin's projections of the states", "program": "our DFT code", "known_error": "In our tests on 61 crystals, our DFT code and VASP agreed within 0.05 eV on a centre and 1 point on a share nine times in ten, but another choice of orbitals often changes a share by 10 to 60% of itself, and typically moves a centre by 0.1 eV, or by 0.3 for an early metal's d and 0.7 for a metal's p."}, "notes": ["Our DFT code projects the states on free atoms' orbitals, made orthogonal by Löwdin's method, and our own script averages over energy, so counts and shares are approximate.", "A shell's centre is the mean energy of the middle 80% of its filled states, over all its element's atoms, and its marks are the means around their 10% and 90% points. Its count includes its share of the bonds, so a formally empty shell has one too.", "Energies are from the Fermi level, and states are counted down to −17 eV. A shell may have gaps between its marks, so its centre is a mean and needn't be a level. Weight in a distant band can pull a mark far out, and the centre too.", "Densities of states are of both spins, and are converged to about 5%, except beside narrow peaks and in dips. Those at the Fermi level are averaged over about 0.1 eV, so beside a steep edge they take in its tail.", "The rest of the states lies in shells that aren't named, such as most elements' outer s, or in no orbital, as between the atoms. Most metals' empty p shells aren't projected on, so their neighbours' counts and shares take in part of that weight.", "The d shell of Tb is wide enough to take in part of the neighbours' states, so its weight in the filled states and at the Fermi level can be too high.", "These states are calculated without spin–orbit coupling, which would split Sb 5p.", "The remaining notes are on the crystal's structure and ground state.", "Tb is calculated as trivalent, with its 4f electrons held in the core, so their moment and levels are left out. Its PAW file is pslibrary's, regenerated with an added f projector that was set by agreement with VASP.", "The ground state's values with spin–orbit coupling are our DFT code's without it, plus the changes that VASP finds in r²SCAN, since our DFT code can't add it with our PAW files that hold 4f electrons in the core."], "structure": {"cell": {"a": 4.258, "c": 16.629}, "sites": [["Tb", "4e", 0, 0, 0.177], ["Zr", "4c", 0, 0.5, 0], ["Sb", "4e", 0, 0, 0.3675]], "relaxed_in": "r²SCAN+rVV10", "starting_structure": "a calculated one from the Materials Project"}, "values": {"filled_shells": {"Tb 5d": {"electrons_per_atom": 2.3, "centre_eV": -1.86, "lower_mark_eV": null, "upper_mark_eV": -0.2}, "Zr 4d": {"electrons_per_atom": 3.2, "centre_eV": -1.45, "lower_mark_eV": -4.3, "upper_mark_eV": -0.3}, "Sb 5s": {"electrons_per_atom": 1.4, "centre_eV": -9.91, "lower_mark_eV": -10.4, "upper_mark_eV": -8.8}, "Sb 5p": {"electrons_per_atom": 3.7, "centre_eV": -3.22, "lower_mark_eV": -4.5, "upper_mark_eV": -2.0}}, "states_at_the_fermi_level_per_eV_per_atom": 0.94, "mean_states_per_eV_per_atom_in_ranges_from_the_fermi_level": {"−1.5 to 0 eV": 0.8, "−0.3 to 0 eV": 1.06, "0 to 0.3 eV": 0.76, "0 to 1.5 eV": 0.54}, "shares_at_the_fermi_level_percent": {"Tb 5d": 42, "Zr 4d": 41, "Sb 5p": 4, "the rest": 13}, "states_at_the_fermi_level_per_eV_per_atom_of_its_element": {"Tb 5d": 1.18, "Zr 4d": 1.15, "Sb 5s": 0.011, "Sb 5p": 0.1}}, "ground_state": {"method": "r²SCAN+rVV10", "program": "our DFT code", "energy_above_hull_meV_per_atom": 0, "magnetic_order_without_4f_moments": "none"}, "notes_on_the_results": {"notes": ["Part of Tb 5d lies far down, among the s bands, which pull its lower mark down to −6.5 eV, so that isn't given as a value.", "Within 1.5 eV of the Fermi level the density of states, per eV and atom and averaged over about 0.1 eV, is highest (1.14) at −0.25 eV. It stays above half of that from −0.97 to +0.42 eV. Within 1.5 eV of the Fermi level it is lowest (0.27) at +0.75 eV."]}, "run_times": {"this_property": ["Our DFT code, r²SCAN+rVV10 single point with density of states (6 atoms, 9×9×9 k-mesh, 16×16×16 k-mesh for the density of states): 17 s on 16 vCPUs (AMD EPYC)."]}}